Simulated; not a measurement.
{"formula": "Ni4Rh2Pt3", "space_group": "C2/m", "property": "magnetocrystalline anisotropy and orbital moments", "method": {"name": "r²SCAN with spin–orbit coupling, in the projected form, by second variation, summed by tetrahedra, without the spins' canting", "program": "dft", "known_error": "On 20 ferromagnetic metals in our tests, given their measured structures and orders, it had the measured easy direction for 16 and the anisotropy constant within a factor of two for 10, but another order can reverse its sign. r²SCAN has no unique form for spins that can tilt. On 60 random magnets with small cells, in the DFT code but with smearing, older PAW data and coarser k-meshes, the spin–orbit part in its multicollinear form, which we trust less, differed from the projected form's by a median of 21%, and had the other sign for 6."}, "notes": ["The anisotropy field is 2K/M, the magnetic hardness is √(K/μ₀M²), and the bound on the energy product is for a coercivity as large as that field.", "With so heavy an element, second variation can be a third off a self-consistent result.", "The anisotropy is for 0 K, and includes the dipolar energy. We haven't tested the orbital moments against measurements.", "An element's sites are numbered as they come in the structure.", "The remaining notes are on the crystal's structure and ground state.", "The magnetic orders were compared without spin–orbit coupling, which is strong on Rh, and can change which is lowest.", "r²SCAN can give a metal moments that are too large, or that the real one lacks, and can choose the wrong order."], "structure": {"cell": {"a": 13.667, "b": 2.685, "c": 7.139, "beta": 115.44}, "sites": [["Ni", "4i", 0.1838, 0, 0.3335], ["Ni", "4i", 0.479, 0, 0.6727], ["Rh", "4i", 0.3307, 0, 0.9926], ["Pt", "2a", 0, 0, 0], ["Pt", "4i", 0.1412, 0, 0.6517]], "relaxed_in": "r²SCAN", "starting_structure": "a calculated one from the Alexandria database"}, "values": {"anisotropy_constant_MJ_per_m3": 1.78, "anisotropy_energy_meV_per_magnetic_atom": 0.22, "easy_axis": "[0.72 0 1]", "hard_axis": "b", "direction_is_clear_of_the_k_point_error": true, "anisotropy_field_T": 7.1, "magnetic_hardness_parameter": 2.36, "bound_on_the_energy_product_kJ_per_m3": 80, "spin_magnetisation_T": 0.63, "orbital_moments_μB": {"spins along [0.72 0 1]": {"Ni1": 0.047, "Ni2": 0.03, "Rh": 0.04, "Pt1": 0.081, "Pt2": 0.11}, "spins along [−0.23 0 1]": {"Ni1": 0.054, "Ni2": 0.022, "Rh": 0.044, "Pt1": 0.083, "Pt2": 0.115}}}, "ground_state": {"method": "r²SCAN", "program": "dft", "energy_above_hull_meV_per_atom": 63, "magnetic_order": "ferromagnetic"}, "notes_on_the_results": {"notes": ["Spin–orbit coupling is added to the collinear state by second variation. In r²SCAN the spin moments within atomic spheres are Ni1 1.00, Ni2 1.02, Rh 0.77, Pt1 0.35, Pt2 0.44 μB. The magnetic atoms are taken to be those of Ni1, Ni2 and Rh.", "The easiest direction is [0.72 0 1]. Spins along [−0.23 0 1] cost 0.220 meV per magnetic atom more, and along b, the hardest, 0.789. The barrier between the first two is K = 1.78 MJ/m³, to within about 0.10 from the k-points and how they are summed.", "In meV per magnetic atom, the energy along [−0.23 0 1] less that along [0.72 0 1] is made of +0.217 from spin–orbit coupling in second variation with smearing, +0.002 from removing the smearing and +0.000 from the dipolar fields between the atoms (without a sample's shape). Half the change in each element's spin–orbit energy is Ni +0.002, Rh −0.267, Pt +0.442. That splits what two elements cause together equally between them, and would add up to the first part if second order were exact.", "Orbital moments are means over a site's atoms, projected on orthogonalised (Löwdin) atomic orbitals, in second variation, and positive where parallel to the atom's spin.", "The dipolar part is summed over the spin density of the run without spin–orbit coupling. It leaves out each atom's field on itself, taking an atom to be all the points that lie nearest to it.", "In its projected form, r²SCAN sees the spin density only along the direction that is being tested, so a tilt of the spins away from that direction has no exchange field. Symmetry lets the spins cant when they lie along some of these directions. The projected form leaves out the energy of that canting, which can exceed the whole anisotropy, and reverse its sign.", "The finest k-mesh has 10,935 points. The directions' energies are summed on it by tetrahedra, which have no smearing but converge more slowly with the k-mesh. The density, the spin and orbital moments and the elements' shares have a Gaussian smearing of 0.1 eV. The PAW data and the cutoff, of 627 eV, are the defaults of the DFT code."]}, "run_times": {"this_property": ["r²SCAN single point (9 atoms, 405 k-points, spin-polarised): 47 s on 8 vCPUs (Intel Xeon).", "NumPy and SciPy, dipolar sum over the spin density: 6 s on 8 vCPUs (Intel Xeon).", "r²SCAN single point with force-theorem magnetic anisotropy, continued from the converged state, 2 runs (9 atoms, 405 k-points, spin-polarised): 7.1 min (3,240-point k-mesh for the non-self-consistent bands) and 16 min (10,935-point k-mesh for the non-self-consistent bands) on 8 vCPUs (Intel Xeon).", "Together these used 3.2 vCPU-hours."]}}